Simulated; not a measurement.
{"fragment": "CH3CH(CH3)NCHCHNC(CH3)CH3", "formula": "C8H15N2", "face": "CoAl(110)", "about": "Part of a network of reactions for the thermal atomic layer deposition of CoAl on itself. The slab was cut from the crystal at rev-vdW-DF2's lattice (a = 2.839 Å), and is 6.2 Å thick, with its lowest 50% of atoms held and Al and Co outermost. It's the face that NiAl and RhAl have lowest in rev-vdW-DF2, and its surface energy is 5% above that of CoAl's own lowest, (210), at the middle of the film's range of chemical potentials. In rev-vdW-DF2's tests of this slab with Cl, CO and an adatom, a finer k-mesh than the energies' moved an energy of adsorption by up to 0.02 eV (0.8%), a wider cell (where the site was the same) by 0.006 eV (0.3%), and more held layers by 0.04 eV (1.9%), where the percentages are of those energies' mean size. The clean slab has no moment in rev-vdW-DF2, but r²SCAN+rVV10 has a magnetic state that is 41 meV an atom lower, which isn't used.", "method": "Plane-wave PAW DFT. rev-vdW-DF2 made the structures and vibrations, from starts that learned potentials proposed, and r²SCAN+rVV10, optB88-vdW and RPBE are single points on those structures. optB88-vdW is close kin to rev-vdW-DF2, so their agreement shows little, and RPBE has no dispersion, so it binds large fragments too weakly. A star marks what is adsorbed. Each fragment is alone in its cell on a clean face, where a film that grows is crowded and rough. Energies are electronic, with no zero-point energy unless they say so. The slab is Al56Co56, with its lowest 56 atoms held, in a cell of 1.60 nm² by 25 Å, with a dipole correction. Its k-mesh is 2×2 shifted for structures and 2×2 shifted for energies, which are extrapolated from a Gaussian smearing of 0.2 eV. Each energy had a search for lower electronic states. rev-vdW-DF2's also tested for a magnet, and the other methods have spin only where it found one. Free molecules and solids were relaxed in rev-vdW-DF2 too, in cells and meshes of their own, and each method has one cutoff for them and the slab. Atoms count as bonded within 1.22 times the sum of their covalent radii plus 0.1 Å, and hollows of different stacking aren't told apart. Wavenumbers are with the slab held still, so by the reduced mass the stretch of a bond to one of its atoms is too low, by up to about half where that atom is much the lighter.", "search": "The learned potential PET-MAD relaxed 112 starts, which were made by docking it at random sites. It then tried 96 changes to the lowest. Another learned potential relaxed 144 more starts. DFT relaxed 4 of the proposed structures.", "known_errors": ["Against 9 binding energies of H, O and small molecules on Ru, Rh and Ir, derived from measurements, the mean absolute error was 0.33 eV (29% of the mean size) in rev-vdW-DF2, 0.49 (43%) in r²SCAN+rVV10, 0.33 (29%) in optB88-vdW and 0.29 (25%) in RPBE. In rev-vdW-DF2, all of them were too strong. RPBE's error is mostly that of NH₃ and two alkanes, which it binds too weakly or not at all. In rev-vdW-DF2, 7 differences between them of over 0.2 eV (0.61 on average) were 25% off, and 100% had the right sign. So rev-vdW-DF2 missed our pass mark (0.2 eV and 25%, with differences under 50% off and 85% right in sign). Trends between faces are barely tested. No measured case had a halogen, a precursor or a large ligand, or was on Mo or a compound.", "A random 75 early fragments were searched again, about three times as hard and from another seed. In rev-vdW-DF2 that found a state over 0.1 eV lower (3% of a mean formation energy) in 6 of them, by at most 0.8 eV. The larger ones among them had had about 50 to 65 starts on PET-MAD, where later ones have 112."], "first_starts_that_became_something_else_on_PET-MAD": {"CH3CH(CH3)NCCHNC(CH3)CH3* + H*": 1, "CH3CH(CH3)NCHCH* + CH3C(CH3)N*": 1}, "formation_energy_eV": {"reaction": "8 CH4(g) + 2 NH3(g) → CH3CH(CH3)NCHCHNC(CH3)CH3* + 11.5 H2(g)", "rev-vdW-DF2": 5.63, "r²SCAN+rVV10": 6.44, "optB88-vdW": 5.63, "RPBE": 9.31, "range": "3.68 eV, 54% of their mean size (0.81 eV without RPBE)", "signs": "agree"}, "in_rev-vdW-DF2": {"bonded": "C to 1 Co (×3); N to 1 Al and 1 Co (×2)", "bonds_to_the_slab_Å": {"C5–Co(s)": [2.1], "N10–Co(s)": [2.06], "N10–Al(s)": [2.1], "C11–Co(s)": [1.99], "C13–Co(s)": [2.02], "N15–Al(s)": [1.99], "N15–Co(s)": [2.02]}, "own_bonds_Å": {"C1–C5": 1.52, "C5–C6": 1.52, "C5–N10": 1.4, "N10–C11": 1.43, "C11–C13": 1.46, "C13–N15": 1.44, "N15–C16": 1.49, "C16–C18": 1.52, "C16–C22": 1.53}, "bader_charge_e": -1.57, "bader_charges_e": {"C1": 0.01, "C5": 0.28, "C6": 0.01, "N10": -1.24, "C11": 0.11, "C13": 0.1, "N15": -1.24, "C16": 0.33, "C18": 0.01, "C22": 0.02}, "work_function_eV": {"clean": 5.01, "with_it": 4.18}, "d_band_centre_of_the_bonded_atoms_when_clean_eV": -0.72, "largest_move_of_a_slab_atom_Å": 0.25, "wavenumbers_cm-1": "61 80 80 93 129 164 184 206 226 235 248 262 272 284 335 349 387 395 434 454 490 503 543 604 635 778 804 826 896 904 921 922 951 963 976 1015 1036 1074 1107 1123 1131 1150 1178 1225 1271 1292 1310 1324 1342 1347 1361 1361 1415 1417 1426 1432 1441 1444 1449 1450 2869 2884 2888 2890 2928 2932 2945 2969 2984 2995 2998 3005 3007 3012 3014", "poses_and_their_eV_above_it_on_the_structures_mesh": [["C to 1 Co (×3); N to 1 Al and 1 Co (×2)", 0.0], ["C to 1 Co (×2); N to 1 Al and 1 Co; C to 1 Al and 1 Co; N to 2 Al and 1 Co", 0.18], ["N to 1 Al; C to 1 Co; C to 1 Al and 1 Co; N to 1 Al and 1 Co", 0.2], ["N to 1 Co; C to 1 Co; C to 1 Al and 1 Co; N to 2 Al and 1 Co", 0.23]], "structure_Å": "C1 0.00 0.00 2.78; H2 -0.21 -0.27 3.84; H3 0.76 0.80 2.78; H4 0.42 -0.90 2.31; C5 -1.30 0.46 2.14; C6 -1.94 1.55 2.98; H7 -2.25 1.13 3.96; H8 -1.19 2.33 3.17; H9 -2.80 2.05 2.52; N10 -2.08 -0.59 1.63; C11 -3.50 -0.47 1.63; H12 -3.92 0.41 2.15; C13 -4.33 -1.67 1.60; H14 -3.97 -2.55 2.17; N15 -5.76 -1.49 1.53; C16 -6.53 -1.68 2.79; H17 -7.58 -1.49 2.50; C18 -6.44 -3.09 3.37; H19 -5.41 -3.35 3.66; H20 -6.79 -3.83 2.63; H21 -7.07 -3.17 4.26; C22 -6.13 -0.62 3.82; H23 -5.09 -0.76 4.15; H24 -6.78 -0.69 4.71; H25 -6.23 0.39 3.40; Co(s) -1.47 0.60 0.05; Al(s) -1.42 -1.92 0.14; Co(s) -3.79 -1.05 -0.25; Al(s) -6.19 -0.15 0.12; Co(s) -6.03 -2.64 -0.11"}, "run_times": ["a search for a fragment's poses with the learned potential PET-MAD (137 atoms): 1,383 s on 16 vCPUs (AMD EPYC).", "relaxations with a learned potential, and not DFT (137 atoms): 29 s on one shared H100.", "rev-vdW-DF2 relaxation of a slab, 5 runs (112 to 137 atoms): 90 to 817 s each on 16 vCPUs (AMD EPYC, Intel Xeon).", "rev-vdW-DF2 single point on a slab, with a search for lower electronic states, 3 runs (112 to 137 atoms): 39 to 4,865 s each on 16 vCPUs (AMD EPYC, Intel Xeon).", "r²SCAN+rVV10 single point on a slab, with a search for lower electronic states, 2 runs (112 to 137 atoms): 229 to 841 s each on 16 vCPUs (AMD EPYC, Intel Xeon).", "optB88-vdW single point on a slab, with a search for lower electronic states, 2 runs (112 to 137 atoms): 43 to 59 s each on 16 vCPUs (AMD EPYC).", "RPBE single point on a slab, with a search for lower electronic states, 2 runs (112 to 137 atoms): 37 to 137 s each on 16 vCPUs (AMD EPYC, Intel Xeon).", "rev-vdW-DF2 force constants of an adsorbate by finite differences in the DFT code, 5 runs (137 atoms): 679 to 2,811 s each on 16 vCPUs (AMD EPYC, Intel Xeon)."]}